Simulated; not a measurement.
{"formula": "Y8Sn5P", "space_group": "I-4", "property": "electric field gradients and quadrupole couplings", "method": {"name": "r²SCAN", "program": "dft", "known_error": "In our tests on 74 crystals, none a known magnet or with a U, 83 quadrupole couplings lay typically 10% from the measured ones, but small ones can be far off, and in four salts with nearly degenerate d orbitals Fe's Mössbauer splittings were mostly 1.6 to 3 times too large."}, "notes": ["The gradients are for atoms at rest. Vzz is the tensor's principal value of largest size. A site's number counts its element's sites in the structure's order.", "Spin–orbit coupling is left out, which can move the gradients at and beside Sn. In our tests it moved some heavy elements' by next to nothing, and Bi's in Bi₂Se₃ by over half.", "The gradients are those of the magnetic state, whose order, uneven filling of the orbitals or slight distortion can give a site a gradient or an asymmetry that the structure's symmetry forbids. Where it makes a site's atoms differ, the largest is given."], "caution": "Some of these results are doubtful; see the notes after them.", "structure": {"cell": {"a": 9.123, "c": 9.291}, "sites": [["Y", "8g", 0.0726, 0.3213, 0.9461], ["Y", "8g", 0.0667, 0.1958, 0.3011], ["Sn", "2a", 0, 0, 0], ["Sn", "8g", 0.1218, 0.249, 0.625], ["P", "2c", 0, 0.5, 0.25]], "relaxed_in": "r²SCAN", "starting_structure": "a guess, made by putting other elements into a known structure and scaling its cell"}, "values": {"sites": {"Y1": {"Vzz_1e21_V_per_m2": 3.71, "asymmetry": 0.14}, "Y2": {"Vzz_1e21_V_per_m2": 2.0, "asymmetry": 0.38}, "Sn1": {"Vzz_1e21_V_per_m2": 8.6, "asymmetry": 0.0}, "Sn2": {"Vzz_1e21_V_per_m2": 7.1, "asymmetry": 0.62}, "P": {"Vzz_1e21_V_per_m2": 4.15, "asymmetry": 0.0, "Vzz_axis": "along c"}}}, "ground_state": {"method": "r²SCAN", "program": "dft", "energy_above_hull_meV_per_atom": 77, "magnetic_order": "ferromagnetic", "kind_of_order_is_decided_in_this_method": false}, "notes_on_the_results": {"notes": ["By Löwdin's projections, P's p orbital along the axis of Vzz holds 1.29 electrons, and the two across it 1.37 each on average. These counts move charge from anions to cations, so they compare only between sites with like neighbours, and to about 0.03 electron. In our tests an imbalance of under 0.2 electron followed the gradient poorly.", "At Y1, Y2, Sn1 and Sn2, a coarser mesh of k-points may change the gradient by up to a quarter, or by 0.04 × 10²¹ V/m² where it is small.", "The remaining notes are on the crystal's structure and ground state.", "The magnetic order is undecided, since no order with opposed spins was tried. DFT often gives a metal weak moments that the real one lacks, so this one's may not be real."]}, "run_times": {"this_property": ["r²SCAN single point with electric field gradients, 2 runs (14 atoms, spin-polarised): 72 s (256 k-points) and 1.9 min (500 k-points) on 16 vCPUs (AMD EPYC).", "r²SCAN single point (14 atoms, 256 k-points, spin-polarised): 78 s on 16 vCPUs (AMD EPYC).", "Together these used 71 vCPU-minutes."]}}